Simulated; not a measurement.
{"formula": "Rb2TaSeCl5", "space_group": "I4mm", "property": "electric field gradients and quadrupole couplings", "method": {"name": "r²SCAN+rVV10", "program": "dft", "known_error": "In our tests on 74 crystals, 83 quadrupole couplings of various elements lay typically 10% from the measured ones, and within 25% four times in five, though small ones can be far off."}, "notes": ["The gradients are for atoms at rest. Vzz is the tensor's principal value of largest size. A coupling is the size of eQVzz/h, for the isotope's tabulated quadrupole moment Q (Stone, IAEA, INDC(NDS)-0833, 2021). A site's number counts its element's sites in the structure's order.", "Spin–orbit coupling is left out, which can move the gradients at and beside Ta. In our tests it moved some heavy elements' by next to nothing, and Bi's in Bi₂Se₃ by over half.", "The remaining notes are on the crystal's structure and ground state.", "The gap of a halide in r²SCAN+rVV10 is typically 25 to 35% too narrow, by our tests.", "With spin–orbit coupling a gap in r²SCAN+rVV10 is usually too narrow, so it needn't be nearer the real one than the gap without."], "values": {"sites": {"Rb": {"Vzz_1e21_V_per_m2": 1.39, "asymmetry": 0.12, "isotope": "87Rb", "quadrupole_coupling_size_MHz": 4.5, "highest_NQR_line_MHz": 2.26}, "Ta": {"Vzz_1e21_V_per_m2": -15.2, "asymmetry": 0.0, "isotope": "181Ta", "quadrupole_coupling_size_MHz": 1169, "highest_NQR_line_MHz": 250}, "Se": {"Vzz_1e21_V_per_m2": -11.7, "asymmetry": 0.0}, "Cl1": {"Vzz_1e21_V_per_m2": 7.13, "asymmetry": 0.0, "Vzz_axis": "along c (towards a neighbouring Ta)", "isotope": "35Cl", "quadrupole_coupling_size_MHz": 14.1, "highest_NQR_line_MHz": 7.04}, "Cl2": {"Vzz_1e21_V_per_m2": 8.66, "asymmetry": 0.43, "Vzz_axis": "towards a neighbouring Ta", "isotope": "35Cl", "quadrupole_coupling_size_MHz": 17.1, "highest_NQR_line_MHz": 8.82}}}, "structure": {"cell": {"a": 7.017, "c": 10.267}, "sites": [["Rb", "4b", 0, 0.5, 0], ["Ta", "2a", 0, 0, 0.2285], ["Se", "2a", 0, 0, 0.001], ["Cl", "2a", 0, 0, 0.4804], ["Cl", "8c", 0.2404, 0.2404, 0.2529]], "relaxed_in": "r²SCAN+rVV10", "starting_structure": "a calculated one from the Alexandria database"}, "ground_state": {"method": "r²SCAN+rVV10", "program": "dft", "energy_above_hull_meV_per_atom": 0, "magnetic_order": "none"}, "notes_on_the_results": {"notes": ["By Löwdin's projections, Cl1's p orbital along the axis of Vzz holds 1.78 electrons, and the two across it 1.91 each on average; Cl2's p orbital along the axis of Vzz holds 1.71 electrons, and the two across it 1.87 each on average. These counts move charge from anions to cations, so they compare only between sites with like neighbours, and to about 0.03 electron. In our tests an imbalance of under 0.2 electron followed the gradient poorly."]}, "run_times": {"this_property": ["r²SCAN+rVV10 single point with electric field gradients (9 atoms, 144 k-points): 25 s on 4 vCPUs (Intel Xeon).", "r²SCAN+rVV10 single point (9 atoms, 144 k-points): 26 s on 4 vCPUs (Intel Xeon).", "Together these used 3.4 vCPU-minutes."]}}